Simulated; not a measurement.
{"material": "amorphous Ge₃₉Sb₂₃Te₂₈Se₁₀", "family": "selector and phase-change alloys", "design": {"base": "Ge", "second": "Sb", "second_percent": 23, "third": "Se", "third_percent": 10, "fourth": "Te", "fourth_percent": 28}, "nominal_atomic_percent": {"Ge": 39.0, "Sb": 23.0, "Se": 10.0, "Te": 28.0}, "method": "One cell of this glass, which learned potentials quenched from the melt and DFT then relaxed. One cell's values scatter about the glass's. The melts were cooled under a load, which was chosen to bring six trial glasses near their measured densities. So fast a quench leaves more disorder than a real glass has, and the composition may really crystallise or unmix. VASP then calculated the cells in r²SCAN+rVV10 at one k-point, without spin. A cell counts as relaxed if no force is over 0.15 eV/Å. A learned potential proposes how the ions follow a strain or a field, and directions in which it slides are pinned. That can leave one cell's modulus a fifth too high. The moduli are Voigt's averages, an upper bound. Neighbours are counted within 0.4 Å of the sum of their covalent radii but not across four-membered rings, and their means are over the atoms. The mean bond length averages each kind of bond's median. The formation energy is from the elements' crystals and molecules, whose runs had their own cutoff and k-meshes, with no correction. The electrons' responses are plain r²SCAN's. The spectrum is of independent electrons on a finer mesh, with the empty bands raised by HSE06's shift. Tauc's line is fitted where α is 100,000 to 400,000 per cm. The index is at 1550 nm, from that spectrum alone. The index leaves out the defects' absorption, below the Tauc gap or under 0.25 eV in r²SCAN. A nearly gapless cell's index can be a fifth from the others'.", "check_against_measurements": {"summary": "Against measurements on chalcogenide films and glasses, this method's mean error, and its root-mean-square error in a change, were: density 3% low and 4% (32 cases, and 1 with no value); Young's modulus 14% low and 20% (32 cases); index 7% high and 11% (18 cases); dielectric constant κ 4% high and 24% (8 cases, and 2 with no value); Tauc gap 22% low and 29% (27 cases). Over amorphous materials of all sorts, they were 1% high and 2% for 50 bond lengths, and 1% high and 13% for 53 coordination numbers. Between like materials the Tauc gap did no better than predicting no change. There were too few cases to judge dielectric constant κ. No formation energy or thermal conductivity was compared.", "properties": {"density": {"bar": "met", "least_change_taken_as_resolved": "10%"}, "Young's modulus": {"bar": "missed, with an error in a change of 20%, against a bar of 13% and 44% for predicting no change", "least_change_taken_as_resolved": "22%"}, "refractive index": {"bar": "missed, with an error in a change of 11%, against a bar of 3.5% and 22% for predicting no change", "least_change_taken_as_resolved": "13%"}, "mean bond length": {"bar": "missed, with an error in a change of 2.7% among films, against a bar of 2% and 22% for predicting no change", "least_change_taken_as_resolved": "4%"}, "mean coordination number": {"bar": "missed, with an error in a change of 13% (15% among films), against a bar of 10% and 69% for predicting no change", "least_change_taken_as_resolved": "17%"}}, "failed": {"Tauc gap, between like materials": "an error in a change of 29%, against a bar of 9% and 24% for predicting no change"}}, "doubts": ["Its gap in r²SCAN is under 0.25 eV on the spectrum's finer mesh, and defect levels often inflate such a cell's ε∞, which here is 20.9."], "atoms_in_the_cell": {"Ge": 40, "Sb": 24, "Se": 10, "Te": 29}, "density_g_per_cm3": 5.582, "youngs_modulus_gpa": 29.646, "mean_coordination": 2.971, "mean_bond_length_angstrom": 2.671, "formation_energy_ev_per_atom": 0.051, "static_dielectric_constant": 35.42, "refractive_index": 4.959, "tauc_gap_ev": 0.538, "bulk_modulus_gpa": 22.345, "shear_modulus_gpa": 11.591, "electronic_dielectric_constant": 20.853, "hse06_gap_between_levels_at_gamma_ev": 0.562, "failures": [], "structure_from_the_learned_potential": {"cubic_cell_side_angstrom": 14.508, "positions_angstrom": {"Ge": [[12.54, 3.667, 13.134], [0.591, 0.221, 4.802], [7.648, 4.342, 11.775], [10.885, 0.234, 14.451], [10.272, 7.719, 2.909], [13.426, 6.001, 1.55], [4.806, 11.731, 5.04], [5.214, 5.802, 3.109], [5.235, 13.646, 12.975], [2.778, 0.122, 10.097], [4.669, 10.061, 0.754], [0.073, 0.603, 12.921], [4.515, 5.19, 9.294], [11.232, 5.149, 11.668], [6.714, 14.476, 3.785], [5.923, 6.41, 5.732], [3.457, 14.242, 2.025], [13.915, 8.351, 1.877], [4.015, 9.054, 11.298], [2.849, 8.368, 0.551], [9.864, 5.805, 6.451], [14.409, 5.025, 13.981], [1.416, 8.567, 12.93], [8.093, 10.737, 2.624], [6.77, 7.612, 9.852], [9.39, 0.536, 12.56], [0.023, 1.509, 0.748], [7.076, 2.496, 3.951], [4.655, 12.565, 0.663], [12.552, 8.785, 10.351], [8.406, 6.944, 4.67], [9.368, 0.372, 1.894], [0.971, 14.388, 2.375], [1.71, 8.4, 2.728], [9.148, 7.806, 10.472], [4.409, 4.366, 5.929], [12.432, 6.014, 9.656], [1.375, 10.353, 7.015], [12.987, 1.904, 11.498], [10.538, 7.106, 8.483]], "Sb": [[4.88, 0.578, 8.499], [11.393, 14.41, 5.732], [9.51, 3.242, 7.252], [7.27, 13.026, 1.572], [14.403, 12.505, 12.379], [1.72, 3.588, 0.792], [9.488, 11.227, 4.869], [2.411, 0.975, 6.705], [9.666, 11.653, 8.857], [0.559, 6.788, 9.123], [0.161, 2.804, 9.637], [5.219, 8.97, 6.291], [5.049, 1.852, 13.269], [6.074, 9.031, 2.807], [12.457, 3.848, 7.938], [0.271, 4.395, 3.184], [10.727, 1.025, 10.257], [7.134, 7.43, 0.594], [0.49, 0.111, 8.691], [1.893, 6.387, 4.504], [14.473, 11.927, 2.109], [7.763, 12.894, 12.347], [14.49, 7.68, 6.357], [12.013, 2.444, 0.969]], "Se": [[9.717, 6.795, 12.587], [1.126, 6.184, 12.286], [6.783, 5.866, 8.197], [4.31, 14.229, 4.293], [4.17, 3.661, 3.674], [5.131, 6.648, 11.353], [9.634, 3.865, 10.391], [11.047, 5.789, 1.661], [2.749, 8.28, 7.203], [4.837, 1.565, 1.378]], "Te": [[2.266, 1.87, 12.05], [2.064, 3.791, 6.953], [6.049, 9.791, 13.026], [13.798, 12.637, 5.685], [12.002, 12.972, 9.76], [13.179, 1.95, 4.973], [3.52, 12.262, 7.38], [6.39, 2.65, 6.544], [12.421, 5.599, 5.651], [11.779, 9.294, 7.797], [3.517, 12.459, 11.353], [13.422, 9.063, 13.917], [12.24, 12.478, 14.257], [7.573, 13.562, 9.624], [9.844, 10.173, 11.262], [8.217, 9.086, 6.437], [12.35, 9.122, 3.808], [2.077, 10.715, 3.891], [8.118, 2.521, 13.727], [5.697, 2.894, 10.282], [1.762, 11.722, 14.382], [11.09, 13.276, 3.152], [0.617, 9.582, 9.888], [9.751, 2.366, 4.568], [9.595, 9.43, 0.923], [5.715, 9.859, 9.112], [4.354, 6.178, 0.524], [7.661, 5.08, 2.232], [7.451, 12.98, 5.916]]}}, "structure_relaxed_by_dft": {"cubic_cell_side_angstrom": 14.533, "positions_angstrom": {"Ge": [[12.561, 3.658, 13.148], [0.575, 0.075, 4.987], [7.621, 4.553, 11.911], [10.926, 0.185, 14.359], [10.312, 7.789, 2.762], [13.524, 6.041, 1.541], [4.754, 11.739, 5.012], [5.262, 5.727, 3.111], [5.254, 13.52, 13.01], [2.824, 0.297, 10.289], [4.742, 9.988, 0.711], [0.036, 0.599, 12.997], [4.408, 5.518, 9.017], [11.236, 5.14, 11.686], [6.712, 14.504, 3.802], [6.126, 6.433, 5.864], [3.362, 14.083, 2.019], [13.978, 8.42, 1.851], [3.651, 9.224, 11.293], [2.9, 8.319, 0.664], [9.886, 5.882, 6.371], [14.458, 4.994, 14.006], [1.605, 8.41, 13.055], [8.113, 10.736, 2.602], [6.694, 7.742, 10.039], [9.399, 0.565, 12.458], [14.503, 1.445, 0.824], [7.092, 2.542, 4.011], [4.745, 12.486, 0.698], [12.668, 8.778, 10.367], [8.456, 7.014, 4.505], [9.432, 0.436, 1.818], [0.86, 14.326, 2.492], [1.734, 8.405, 2.813], [9.162, 7.821, 10.559], [4.341, 4.486, 5.967], [12.458, 6.013, 9.657], [1.499, 10.325, 6.922], [13.05, 1.934, 11.463], [10.531, 7.117, 8.493]], "Sb": [[5.033, 1.075, 9.006], [11.35, 14.387, 5.786], [9.374, 3.328, 7.155], [7.302, 13.056, 1.575], [14.457, 12.54, 12.346], [1.681, 3.526, 0.848], [9.485, 11.272, 4.882], [2.561, 0.781, 6.786], [9.731, 11.654, 8.909], [0.6, 6.799, 8.998], [0.281, 2.883, 9.638], [5.341, 9.017, 6.336], [5.058, 1.662, 13.385], [6.111, 8.982, 2.811], [12.45, 3.735, 8.076], [0.253, 4.354, 3.203], [10.794, 1.084, 10.181], [7.098, 7.346, 0.509], [0.584, 0.142, 8.799], [1.935, 6.334, 4.532], [14.385, 11.889, 2.005], [7.828, 12.879, 12.358], [14.422, 7.61, 6.294], [12.007, 2.403, 0.96]], "Se": [[9.835, 6.83, 12.677], [1.232, 6.09, 12.334], [6.87, 5.996, 8.346], [4.308, 14.233, 4.256], [4.261, 3.564, 3.745], [4.743, 6.82, 11.229], [9.525, 3.965, 10.423], [11.139, 5.848, 1.595], [2.865, 8.214, 7.17], [4.584, 1.543, 1.386]], "Te": [[2.245, 1.917, 12.322], [1.978, 3.623, 6.824], [5.949, 9.771, 12.886], [13.66, 12.561, 5.825], [12.007, 13.04, 9.903], [13.183, 1.864, 5.081], [3.529, 12.229, 7.392], [6.423, 2.702, 6.653], [12.519, 5.484, 5.736], [11.896, 9.247, 7.817], [3.436, 12.507, 11.398], [13.577, 8.952, 13.774], [12.228, 12.395, 14.176], [7.607, 13.476, 9.614], [10.036, 10.174, 11.296], [8.375, 9.083, 6.376], [12.324, 9.16, 3.744], [2.102, 10.841, 3.766], [8.165, 2.548, 13.697], [5.271, 3.398, 10.524], [1.739, 11.761, 14.398], [11.175, 13.444, 3.096], [0.698, 9.609, 9.757], [9.819, 2.508, 4.52], [9.598, 9.532, 0.805], [5.775, 9.972, 9.061], [4.367, 6.092, 0.531], [7.652, 4.998, 2.09], [7.397, 12.97, 5.918]]}}, "run_times": ["melt and quench on a learned NEP in LAMMPS, and an anneal on PET-MAD-S 1.6, 6 runs (97 to 103 atoms): 966 to 1,457 s each on 4 vCPUs (AMD EPYC).", "r²SCAN+rVV10 relaxation in VASP, 6 runs (97 to 103 atoms): 624 to 1,998 s each on 16 vCPUs (AMD EPYC).", "r²SCAN response to a field in VASP, 3 runs (97 to 103 atoms): 1,772 to 3,553 s each on 16 vCPUs (AMD EPYC, Intel Xeon).", "r²SCAN+rVV10 force constants in VASP, 3 runs (97 to 103 atoms): 546 to 667 s each on 16 vCPUs (AMD EPYC).", "r²SCAN+rVV10 elastic constants in VASP, 6 runs (97 to 103 atoms): 851 to 1,998 s each on 16 vCPUs (AMD EPYC, Intel Xeon).", "HSE06 levels in VASP, 4 runs (97 to 103 atoms): 135 to 308 s each on 16 vCPUs (AMD EPYC, Intel Xeon).", "r²SCAN optical spectrum in VASP, 4 runs (97 to 103 atoms): 403 to 2,304 s each on 16 vCPUs (AMD EPYC).", "r²SCAN response to a field in VASP, with no result: 71 s on 16 vCPUs (Intel Xeon)."]}